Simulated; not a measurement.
{"series": "Mo((CH3)3CN)(N(CH3)2)* → Mo((CH3)3CN)* + N(CH3)2*, on the clean faces of conductors", "what_changes": "the face", "about": "These values are gathered from the members' own records, and the series may have further members that aren't given here. A pair of members is compared in the methods that have both. The methods disagree on it if two put it in opposite orders, each by more than any stated margin, and it's otherwise too close to tell if one is within that margin. Signs are counted likewise. A percentage is null where the mean size is within the margin. Agreement between methods doesn't show that they're right.", "quantities": [{"quantity": "the reaction's energy, in eV", "methods_and_checks": ["Plane-wave PAW DFT. rev-vdW-DF2 made the structures and vibrations, from starts that learned potentials proposed, and r²SCAN+rVV10, optB88-vdW and RPBE are single points on those structures. optB88-vdW is close kin to rev-vdW-DF2, so their agreement shows little, and RPBE has no dispersion, so it binds large fragments too weakly. A star marks what is adsorbed. Each fragment is alone in its cell on a clean face, where a film that grows is crowded and rough. Energies are electronic, with no zero-point energy unless they say so. Against 9 binding energies of H, O and small molecules on Ru, Rh and Ir, derived from measurements, the mean absolute error was 0.33 eV (29% of the mean size) in rev-vdW-DF2, 0.49 (43%) in r²SCAN+rVV10, 0.33 (29%) in optB88-vdW and 0.29 (25%) in RPBE. In rev-vdW-DF2, all of them were too strong. RPBE's error is mostly that of NH₃ and two alkanes, which it binds too weakly or not at all. In rev-vdW-DF2, 7 differences between them of over 0.2 eV (0.61 on average) were 25% off, and 100% had the right sign. So rev-vdW-DF2 missed our pass mark (0.2 eV and 25%, with differences under 50% off and 85% right in sign). Trends between faces are barely tested. No measured case had a halogen, a precursor or a large ligand, or was on Mo or a compound. In all 26 whole reactions that were checked against tabulated enthalpies (of metal halides, carbonyls and RuO₄), all four methods put the way from the gaseous precursor to the film too far uphill, by a mean 1.6 to 1.9 eV a molecule (47% to 57% of the mean size). Their spread doesn't show this error, and how it's shared among the steps is unknown."], "members": [{"member": "Mo(110)", "note": "Mo((CH3)3CN)* has a ligand that touches its Mo only by another atom than the usual N, which is 3.47 Å away. Mo((CH3)3CN)* is 0.47 eV higher in rev-vdW-DF2 in the lowest pose found with no bond past the usual limit.", "rev-vdW-DF2": -0.11, "r²SCAN+rVV10": -0.1, "optB88-vdW": -0.11, "RPBE": -0.16}, {"member": "Mo(111)", "rev-vdW-DF2": 0.42, "r²SCAN+rVV10": 0.37, "optB88-vdW": 0.45, "RPBE": 0.51}, {"member": "Mo(321)", "note": "Mo((CH3)3CN)(N(CH3)2)* has a ligand that touches its Mo only by another atom than the usual N, which is 3.60 Å away.", "rev-vdW-DF2": -0.36, "r²SCAN+rVV10": -0.35, "optB88-vdW": -0.42, "RPBE": -0.75}, {"member": "Mo₃Si(110)", "rev-vdW-DF2": 0.32, "r²SCAN+rVV10": 0.27, "optB88-vdW": 0.4, "RPBE": 0.48}, {"member": "Mo₅Si₃(110)", "note": "Mo((CH3)3CN)(N(CH3)2)* has a ligand that touches its Mo only by another atom than the usual N, which is 3.25 Å away.", "rev-vdW-DF2": -0.05, "r²SCAN+rVV10": -0.03, "optB88-vdW": -0.08, "RPBE": -0.32}, {"member": "hexagonal MoSi₂(10-11)", "rev-vdW-DF2": -0.47, "r²SCAN+rVV10": -0.55, "optB88-vdW": -0.42, "RPBE": -0.81}, {"member": "tetragonal MoSi₂(110)", "rev-vdW-DF2": 1.17, "r²SCAN+rVV10": 1.28, "optB88-vdW": 1.2, "RPBE": 1.04}, {"member": "tetragonal MoSi₂(112)", "rev-vdW-DF2": 0.14, "r²SCAN+rVV10": 0.17, "optB88-vdW": 0.13, "RPBE": -0.23}, {"member": "β-Mo₂N(001)", "note": "Mo((CH3)3CN)(N(CH3)2)* had the program's warning on its electronic state: density in vacuum. Mo((CH3)3CN)* had the program's warning on its electronic state: density in vacuum.", "rev-vdW-DF2": 1.15, "r²SCAN+rVV10": 1.24, "optB88-vdW": 1.15, "RPBE": 1.15}], "agreement": {"margin": 0.05, "all methods but RPBE": {"on_each_member's_sign": {"agree": 8, "disagree": 0, "too_close_to_tell": 1}, "on_each_pair's_order": {"agree": 32, "disagree": 0, "too_close_to_tell": 4}}, "all methods": {"on_each_member's_sign": {"agree": 7, "disagree": 1, "too_close_to_tell": 1}, "on_each_pair's_order": {"agree": 31, "disagree": 2, "too_close_to_tell": 3}}, "r²SCAN+rVV10 against rev-vdW-DF2": {"on_each_member's_sign": {"agree": 8, "disagree": 0, "too_close_to_tell": 1}, "on_each_pair's_order": {"agree": 35, "disagree": 0, "too_close_to_tell": 1}, "mean_difference": 0.01, "mean_absolute_difference_as_percent_of_the_mean_size": 10.7, "mean_absolute_difference_in_changes_between_members_as_percent_of_their_mean_size": 10.8}, "optB88-vdW against rev-vdW-DF2": {"on_each_member's_sign": {"agree": 8, "disagree": 0, "too_close_to_tell": 1}, "on_each_pair's_order": {"agree": 32, "disagree": 0, "too_close_to_tell": 4}, "mean_difference": 0.01, "mean_absolute_difference_as_percent_of_the_mean_size": 6.9, "mean_absolute_difference_in_changes_between_members_as_percent_of_their_mean_size": 7.3}, "RPBE against rev-vdW-DF2": {"on_each_member's_sign": {"agree": 7, "disagree": 1, "too_close_to_tell": 1}, "on_each_pair's_order": {"agree": 32, "disagree": 2, "too_close_to_tell": 2}, "mean_difference": -0.144, "mean_absolute_difference_as_percent_of_the_mean_size": 43.0, "mean_absolute_difference_in_changes_between_members_as_percent_of_their_mean_size": 35.8}}}, {"quantity": "the barrier, as the rise from the reactants to the highest of them, the top and the products, in eV", "methods_and_checks": ["Plane-wave PAW DFT. rev-vdW-DF2 made the structures and vibrations, from starts that learned potentials proposed, and r²SCAN+rVV10, optB88-vdW and RPBE are single points on those structures. optB88-vdW is close kin to rev-vdW-DF2, so their agreement shows little, and RPBE has no dispersion, so it binds large fragments too weakly. A star marks what is adsorbed. Each fragment is alone in its cell on a clean face, where a film that grows is crowded and rough. Energies are electronic, with no zero-point energy unless they say so. Against 15 barriers of small molecules on Ru, Rh, Ir and NiAl, derived from measurements (three are those of functionals that match molecular beams, one of them RPBE), the mean absolute error was 0.41 eV (46% of the mean size) in rev-vdW-DF2, 0.50 (55%) in r²SCAN+rVV10, 0.35 (39%) in optB88-vdW and 0.16 (18%) in RPBE. On average rev-vdW-DF2 put the 7 from the gas 0.56 eV (77%) too low, the 5 splittings on the surface 0.29 eV (31%) too low and the 3 recombinations 0.28 eV (22%) too high. In rev-vdW-DF2, 29 differences between them of over 0.2 eV (0.87 on average) were 58% off, and 86% had the right sign. So rev-vdW-DF2 missed our pass mark (0.2 eV and 25%, with differences under 50% off and 85% right in sign). RPBE met it. Trends between faces are barely tested. No measured case had a halogen, a precursor or a large ligand, or was on Mo or a silicide. In all 26 whole reactions that were checked against tabulated enthalpies (of metal halides, carbonyls and RuO₄), all four methods put the way from the gaseous precursor to the film too far uphill, by a mean 1.6 to 1.9 eV a molecule (47% to 57% of the mean size). Their spread doesn't show this error, and how it's shared among the steps is unknown."], "members": [{"member": "Mo(110)", "note": "Mo((CH3)3CN)* has a ligand that touches its Mo only by another atom than the usual N, which is 3.47 Å away. Mo((CH3)3CN)* is 0.47 eV higher in rev-vdW-DF2 in the lowest pose found with no bond past the usual limit.", "rev-vdW-DF2": 0.71, "r²SCAN+rVV10": 0.73, "optB88-vdW": 0.7, "RPBE": 0.73}, {"member": "Mo(111)", "rev-vdW-DF2": 0.78, "r²SCAN+rVV10": 0.85, "optB88-vdW": 0.75, "RPBE": 0.69}, {"member": "Mo(321)", "note": "Mo((CH3)3CN)(N(CH3)2)* has a ligand that touches its Mo only by another atom than the usual N, which is 3.60 Å away.", "rev-vdW-DF2": 0.86, "r²SCAN+rVV10": 0.89, "optB88-vdW": 0.84, "RPBE": 0.92}, {"member": "Mo₃Si(110)", "rev-vdW-DF2": 1.01, "r²SCAN+rVV10": 0.99, "optB88-vdW": 1.03, "RPBE": 1.11}, {"member": "Mo₅Si₃(110)", "note": "Mo((CH3)3CN)(N(CH3)2)* has a ligand that touches its Mo only by another atom than the usual N, which is 3.25 Å away. ", "rev-vdW-DF2": 0.93, "r²SCAN+rVV10": 0.96, "optB88-vdW": 0.87, "RPBE": 0.54}, {"member": "hexagonal MoSi₂(10-11)", "note": "On the lowest proposed path DFT found no saddle, and its products relaxed straight back to the reactants. The path may rise further, so the barrier is a lower bound for it. The top moves an atom of the slab by 1.05 Å, so it doesn't simply lie on the face as that was cut.", "rev-vdW-DF2": 0.66, "r²SCAN+rVV10": 0.96, "optB88-vdW": 0.51, "RPBE": 0.0}, {"member": "tetragonal MoSi₂(110)", "rev-vdW-DF2": 1.51, "r²SCAN+rVV10": 1.62, "optB88-vdW": 1.53, "RPBE": 1.55}, {"member": "tetragonal MoSi₂(112)", "note": "On the lowest proposed path DFT couldn't converge this step's saddle, so the barrier is only an estimate, which may be too high or too low.", "rev-vdW-DF2": 0.79, "r²SCAN+rVV10": 0.92, "optB88-vdW": 0.78, "RPBE": 0.75}, {"member": "β-Mo₂N(001)", "note": "Mo((CH3)3CN)(N(CH3)2)* had the program's warning on its electronic state: density in vacuum. Mo((CH3)3CN)* had the program's warning on its electronic state: density in vacuum. The top had the program's warning on its electronic state: density in vacuum.", "rev-vdW-DF2": 1.32, "r²SCAN+rVV10": 1.36, "optB88-vdW": 1.32, "RPBE": 1.39}], "agreement": {"margin": 0.05, "all methods but RPBE": {"on_each_member's_sign": {"agree": 9, "disagree": 0}, "on_each_pair's_order": {"agree": 23, "disagree": 3, "too_close_to_tell": 10}}, "all methods": {"on_each_member's_sign": {"agree": 8, "disagree": 0, "too_close_to_tell": 1}, "on_each_pair's_order": {"agree": 20, "disagree": 7, "too_close_to_tell": 9}}, "r²SCAN+rVV10 against rev-vdW-DF2": {"on_each_member's_sign": {"agree": 9, "disagree": 0}, "on_each_pair's_order": {"agree": 25, "disagree": 2, "too_close_to_tell": 9}, "mean_difference": 0.0789, "mean_absolute_difference_as_percent_of_the_mean_size": 8.8, "mean_absolute_difference_in_changes_between_members_as_percent_of_their_mean_size": 31.0}, "optB88-vdW against rev-vdW-DF2": {"on_each_member's_sign": {"agree": 9, "disagree": 0}, "on_each_pair's_order": {"agree": 32, "disagree": 0, "too_close_to_tell": 4}, "mean_difference": -0.0267, "mean_absolute_difference_as_percent_of_the_mean_size": 3.7, "mean_absolute_difference_in_changes_between_members_as_percent_of_their_mean_size": 17.0}, "RPBE against rev-vdW-DF2": {"on_each_member's_sign": {"agree": 8, "disagree": 0, "too_close_to_tell": 1}, "on_each_pair's_order": {"agree": 28, "disagree": 4, "too_close_to_tell": 4}, "mean_difference": -0.0989, "mean_absolute_difference_as_percent_of_the_mean_size": 17.2, "mean_absolute_difference_in_changes_between_members_as_percent_of_their_mean_size": 82.3}}}]}